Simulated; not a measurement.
{"formula": "LaFeCuSi2", "space_group": "I-4m2", "property": "plasma frequency and Fermi velocity", "method": {"name": "r²SCAN", "program": "The DFT code and BoltzTraP2 26.3.1", "known_error": "In our tests on 28 metals, its plasma frequencies missed the measured ones by 13% in the median and were mostly too high, most of all in the magnets Fe and FeSn, at 1.7 and 2.6 times the measured."}, "notes": ["BoltzTraP2 interpolated the bands from 232 irreducible k-points. The sums over the Fermi surface are at 300 K, without spin–orbit coupling, averaged over magnetic domains. The plasma frequency is Drude's, unscreened. All electrons are taken to have one mean free path λ, which isn't calculated. Correlations that make electrons heavier are left out.", "These are the figures of the magnetic order that is given, and can change much with that order.", "The remaining notes are on the crystal's structure and ground state.", "r²SCAN puts the magnetic metals Cr, Fe and Co too low in energy beside many of their compounds, so one that has been made can seem unstable, most of all where that element is among its competing phases.", "r²SCAN can give a metal moments that are too large, or that the real one lacks, and can choose the wrong order."], "structure": {"cell": {"a": 4.152, "c": 9.943}, "sites": [["La", "2a", 0, 0, 0], ["Fe", "2c", 0, 0.5, 0.25], ["Cu", "2d", 0, 0.5, 0.75], ["Si", "4e", 0, 0, 0.3712]], "relaxed_in": "r²SCAN", "starting_structure": "a calculated one from the Open Quantum Materials Database"}, "values": {"plasma_frequency_eV": 2.62, "rms_fermi_velocity_1e5_m_per_s": 3.05, "resistivity_times_mean_free_path_1e-16_ohm_m2": 24.1, "lowest_plasma_frequency_eV": 2.53, "highest_plasma_frequency_eV": 2.79, "resistivity_times_mean_free_path_along_best_axis_1e-16_ohm_m2": 22.7, "resistivity_times_mean_free_path_along_worst_axis_1e-16_ohm_m2": 24.8}, "ground_state": {"method": "r²SCAN", "program": "dft", "energy_above_hull_meV_per_atom": 51, "magnetic_order": "antiferromagnetic"}, "notes_on_the_results": {"notes": ["The plasma frequency is 2.53 eV in the ab plane and 2.79 along c, with a root mean square of 2.62. On their own k-mesh, these sums have 0.48 states per eV and atom at the Fermi level.", "The resistivity times λ is 24.8 × 10⁻¹⁶ Ω m² in the ab plane and 22.7 along c, with a harmonic mean of 24.1."]}, "run_times": {"this_property": ["r²SCAN single point with band energies, 3 runs (10 atoms, 576 k-points, spin-polarised): from 26 s (bands at 84 k-points) to 64 s (bands at 320 k-points) on 16 vCPUs (AMD EPYC), summing to 2.1 min.", "BoltzTraP2, band interpolation and Boltzmann transport, 2 runs (10 atoms, 10 bands): 5 s (84 irreducible k-points) and 5 s (232 irreducible k-points) on 4 vCPUs (AMD EPYC).", "Together these used 34 vCPU-minutes."]}}